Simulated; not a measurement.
{"formula": "NbO2", "space_group": "I4_1/a", "property": "the electronic and static permittivities, Born charges and optical vibrations at Γ", "method": {"name": "the dielectric response, starting from the crystal as relaxed in r²SCAN+rVV10", "program": "our DFT code", "run_in": "r²SCAN+rVV10", "as_run": ["Our DFT code calculated the response to a field by perturbation theory in r²SCAN, and the vibrations at Γ from displacements in r²SCAN+rVV10, for the relaxed crystal."], "by_quantity": ["birefringence: r²SCAN, of the electrons alone, at long wavelengths; in size", "electronic permittivity: r²SCAN", "refractive index: r²SCAN, of the electrons alone, at long wavelengths"], "in_general": "Perturbation theory gives the electronic permittivity and, except in most magnets, the Born charges. Where it can't take the ground state's functional, another stands in. Harmonic vibrations give the ions' part. Against measurements, r²SCAN's electronic permittivity was typically 5% off (HSE06's 2%), at worst 31% high or 66% low, and the top frequency 3%. Across 120 crystals, r²SCAN's static permittivity was typically 4% off below 20, and 21% above. Our DFT code gives the electrons' response and force constants. A repeat uses VASP. Our own scripts take slopes where runs give only forces or Berry phases, impose symmetry and sum rules, find the modes, and apply Gonze and Lee's formulas.", "caveats": ["In our tests r²SCAN's ε∞ was 7% above measurement in GaAs, but 29% in Cu₂O, whose band edge has d states."]}, "notes": ["Our DFT code calculated the response to a field by perturbation theory in r²SCAN, and the vibrations at Γ from displacements in r²SCAN+rVV10, for the relaxed crystal."], "caution": "Some of these results are doubtful; see the notes after them.", "values": {"electronic_permittivity": "9.88 (in r²SCAN)", "static_permittivity": 31.8, "refractive_index": "3.143 (in r²SCAN)", "birefringence": "0.049 (in r²SCAN)", "lowest_optical_vibration_at_Γ_in_cm⁻¹": 70, "highest_vibration_at_Γ_without_the_longitudinal_shift_in_cm⁻¹": 782, "highest_vibration_at_Γ_with_the_longitudinal_shift_in_cm⁻¹": 782}, "structure": {"origin_choice": 2, "cell": {"a": 13.692, "c": 5.984}, "sites": [["Nb", "16f", 0.1138, 0.1242, 0.4736], ["Nb", "16f", 0.1252, 0.3843, 0.2209], ["O", "16f", 0.0126, 0.3741, -0.0108], ["O", "16f", 0.0263, 0.3758, 0.5037], ["O", "16f", 0.125, 0.024, 0.7484], ["O", "16f", 0.1251, 0.0126, 0.2572]], "relaxed_in": "r²SCAN+rVV10", "starting_structure": "a measured one from the Crystallography Open Database"}, "notes_on_the_results": {"notes": ["Electronic permittivity ε∞, with the ions held: 9.98 in the plane of a and b and 9.67 along c, with a mean of 9.88. Well below the gap and above the vibrations, the mean gives a refractive index of 3.143, and the birefringence is 0.049, with the lower index for a field along c. In r²SCAN, whose gaps are usually too narrow, the least direct gap is only 0.79 eV, so the index and the figures that follow from it may be too large. In our tests r²SCAN's ε∞ was 7% above measurement in GaAs, but 29% in Cu₂O, whose band edge has d states.", "Born charges in e, as means over directions: Nb1 +5.68 (principal values +4.06, +5.09 and +7.88), Nb2 +4.56 (principal values +2.67, +3.11 and +7.90), O1 −2.09 (principal values −4.39, −1.40 and −0.46), O2 −2.89 (principal values −4.42, −3.10 and −1.16), O3 −3.01 (principal values −4.79, −3.06 and −1.18), O4 −2.24 (principal values −4.71, −1.39 and −0.64).", "Static permittivity, with the ions free and the cell held: 37.0 in the plane of a and b and 21.5 along c, with a mean of 31.8. Of the 21.9 that the ions add to the mean, 6.47 comes from the vibration at 140 cm⁻¹ (kinetic energy 66% Nb and 34% O), 4.11 from that at 219 cm⁻¹ (81% O and 19% Nb) and 2.77 from that at 573 cm⁻¹ (93% O). The lowest vibration that adds 0.1 or more is at 99 cm⁻¹ (87% Nb and 13% O), and adds 0.31. The polar vibrations' mean frequency, weighted by what each adds and taken over inverse squares, is 196 cm⁻¹.", "Optical vibrations at Γ, without the longitudinal shift, run from 70 to 782 cm⁻¹, and number 141. The lowest one's kinetic energy is 88% Nb and 12% O, and the highest one's 99% O. With the field that a long polar wave brings, the polar vibrations reach 772 cm⁻¹ at most, so the highest frequency is still the 782 of one that isn't polar."], "on_the_method": {"caveats": ["In r²SCAN, whose gaps are usually too narrow, the least direct gap is only 0.79 eV, so the index and the figures that follow from it may be too large."]}}, "run_times": {"this_calculation": ["Our DFT code, r²SCAN+rVV10 finite-difference Γ-point phonons with their ground state (48 atoms, 81 k-points): 35 min on 16 vCPUs (AMD EPYC).", "Our DFT code, r²SCAN DFPT permittivity and Born charges with their ground state (48 atoms, 81 k-points, 160-point k-mesh for the field's response in a reduced basis): 17 min on 32 vCPUs (Intel Xeon).", "Together these used 18 vCPU-hours."]}}